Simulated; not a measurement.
{"formula": "RbBiH2F8", "space_group": "P-1", "property": "electric field gradients and quadrupole couplings", "method": {"name": "r²SCAN+rVV10", "program": "dft", "known_error": "In our tests on 74 crystals, 83 quadrupole couplings of various elements lay typically 10% from the measured ones, and within 25% four times in five, though small ones can be far off."}, "notes": ["The gradients are for atoms at rest. Vzz is the tensor's principal value of largest size. A coupling is the size of eQVzz/h, for the isotope's tabulated quadrupole moment Q (Stone, IAEA, INDC(NDS)-0833, 2021, and for Bi arXiv:2503.19488). A site's number counts its element's sites in the structure's order. The gradients are calculated with harder PAW data than usual, which can change the gradients at elements other than Bi by about a tenth.", "Spin–orbit coupling is left out, which can move the gradients at and beside Bi. In our tests it moved some heavy elements' by next to nothing, and Bi's in Bi₂Se₃ by over half.", "Our tests had no ²H.", "The remaining notes are on the crystal's structure and ground state.", "The gap of a halide in r²SCAN+rVV10 is typically 25 to 35% too narrow, by our tests."], "caution": "Some of these results are doubtful; see the notes after them.", "structure": {"cell": {"a": 4.879, "b": 4.835, "c": 8.007, "alpha": 87.31, "beta": 98.29, "gamma": 110.29}, "sites": [["Rb", "1a", 0, 0, 0], ["Bi", "1b", 0, 0, 0.5], ["H", "2i", 0.3407, 0.5732, 0.7904], ["F", "2i", 0.2137, 0.2523, 0.3214], ["F", "2i", 0.2526, 0.7532, 0.5108], ["F", "2i", 0.2697, 0.2473, 0.6972], ["F", "2i", 0.3469, 0.6808, 0.8878]], "relaxed_in": "r²SCAN+rVV10", "starting_structure": "a calculated one from the Alexandria database"}, "values": {"sites": {"Rb": {"Vzz_1e21_V_per_m2": 5.09, "asymmetry": 0.96, "isotope": "87Rb", "quadrupole_coupling_size_MHz": 16.4, "highest_NQR_line_MHz": 9.39}, "Bi": {"Vzz_1e21_V_per_m2": 20.3, "asymmetry": 0.37, "Vzz_axis": "at 87° to its shortest bond (to F)", "isotope": "209Bi", "quadrupole_coupling_size_MHz": 207, "highest_NQR_line_MHz": 34.1}, "H": {"Vzz_1e21_V_per_m2": 3.65, "asymmetry": 0.01, "isotope": "2H", "quadrupole_coupling_size_MHz": 0.252, "highest_NQR_line_MHz": 0.19}, "F1": {"Vzz_1e21_V_per_m2": 18.0, "asymmetry": 0.03}, "F2": {"Vzz_1e21_V_per_m2": 19.4, "asymmetry": 0.05}, "F3": {"Vzz_1e21_V_per_m2": 15.8, "asymmetry": 0.08}, "F4": {"Vzz_1e21_V_per_m2": 22.0, "asymmetry": 0.04}}}, "ground_state": {"method": "r²SCAN+rVV10", "program": "dft", "energy_above_hull_meV_per_atom": 43, "magnetic_order": "none"}, "notes_on_the_results": {"notes": ["By Löwdin's projections, Bi's p orbital along the axis of Vzz holds 0.45 electrons, and the two across it 0.46 each on average. These counts move charge from anions to cations, so they compare only between sites with like neighbours, and to about 0.03 electron. In our tests an imbalance of under 0.2 electron followed the gradient poorly.", "Where the asymmetry is near 1, Vzz's sign and axis say little.", "The remaining notes are on the crystal's structure and ground state.", "The crystal's strongest bonds, judged by their lengths, formed layers before its relaxation, and now form a three-dimensional network."]}, "run_times": {"this_property": ["r²SCAN+rVV10 single point with electric field gradients (12 atoms, 224 k-points, 800 eV cutoff): 26 s on 16 vCPUs (Intel Xeon).", "r²SCAN+rVV10 single point (12 atoms, 224 k-points): 18 s on 16 vCPUs (Intel Xeon).", "Together these used 12 vCPU-minutes."]}}